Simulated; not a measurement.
{"series": "The residual resistivity of WC (WC type) with vacancies on sites of W", "what_changes": "their number", "about": "These values are gathered from the members' own records, and the series may have further members that aren't given here. A pair of members is compared in the methods that have both. The methods disagree on it if two put it in opposite orders, each by more than any stated margin, and it's otherwise too close to tell if one is within that margin. Signs are counted likewise. A percentage is null where the mean size is within the margin. Agreement between methods doesn't show that they're right.", "quantities": [{"quantity": "the residual resistivity, in µΩ·cm", "methods_and_checks": ["The Kubo–Greenwood formula on plane-wave DFT in VASP, with our own extrapolation from an added scattering rate η to none, in three random supercells of about 200 sites, with their atoms at rest after relaxations by a learned potential and then PBEsol. The cells' scatter leaves a value unsure by several per cent or more, in all the methods alike, so close members' order is unsure. We didn't calculate whether a crystal would hold so much disorder. We compared about 680 of our results with about 3 defects for each 100 sites, in PBEsol, with the dilute limit by another method and program, which they needn't match exactly. In hosts with ample carriers, about 530 defects with no spin gave a median of 0.99 times that limit, with four fifths between 0.78 and 1.22 times, and all between 0.3 and 2.5. Another 70 weak scatterers, whose limit is under 5 µΩ·cm, gave 0.8 to 2.3 times, and 34 that were run with spin 0.2 to 1.9. In semimetals and other hosts with few carriers, 46 gave 0.1 to 3.3 times. That leaves out the cases that we call unresolved and ten whose guests lay in another place, and no larger amount was compared. The functionals share these errors, so their spread is no bound on them. This method narrowly passed its lab check on crystals. r²SCAN (or PBEsol, for three with moments) was off by a factor of 1.32 on average, where our limit for passing is 1.35, against the measured residual resistivities of 21 crystals with 2 to 26% of vacancies or solutes. It gave 0.6 to 1.3 times the measured value, but 3.5 times for one nitride whose perfect crystal is unstable. It put in the right order all ten pairs that differ only in amount, and whose measured values differ by over 20%. None had interstitials or exchanged atoms, and none was of NiAl, TiN, Ru, Mo, Rh or Ir."], "members": [{"member": "2.9 for each 100 of all its sites, which is 6% of its W sites", "r²SCAN": 220.0, "PBEsol": 208.0, "LDA": 202.0}, {"member": "5.9 for each 100 of all its sites, which is 12% of its W sites", "note": "Up to 2 of a cell's light atoms ended within 1.6 Å of another, and so are bonded to each other.", "r²SCAN": 280.0, "PBEsol": 266.0, "LDA": 262.0}, {"member": "11.8 for each 100 of all its sites, which is 24% of its W sites", "note": "Up to 17 of a cell's light atoms ended within 1.6 Å of another, and so are bonded to each other. A relaxation stopped early, with forces of up to 1.73 eV/Å and pressures of up to 1.1 GPa.", "r²SCAN": 291.0, "PBEsol": 273.0, "LDA": 272.0}], "agreement": {"margin": 2.0, "all methods": {"on_each_member's_sign": {"agree": 3, "disagree": 0}, "on_each_pair's_order": {"agree": 3, "disagree": 0}}, "PBEsol against r²SCAN": {"on_each_member's_sign": {"agree": 3, "disagree": 0}, "on_each_pair's_order": {"agree": 3, "disagree": 0}, "mean_difference": -14.7, "mean_absolute_difference_as_percent_of_the_mean_size": 5.6, "mean_absolute_difference_in_changes_between_members_as_percent_of_their_mean_size": 8.5}, "LDA against r²SCAN": {"on_each_member's_sign": {"agree": 3, "disagree": 0}, "on_each_pair's_order": {"agree": 3, "disagree": 0}, "mean_difference": -18.3, "mean_absolute_difference_as_percent_of_the_mean_size": 7.0, "mean_absolute_difference_in_changes_between_members_as_percent_of_their_mean_size": 1.4}}}]}